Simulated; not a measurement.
{"formula": "ZnC2O4", "space_group": "P2_1/c", "property": "doping limits", "method": {"name": "r²SCAN supercells of the charged native defects, at one k-point, corrected for their size, and set against HSE06's band edges", "program": "VASP 6.6.1, with our DFT code for the band edges and the permittivity, and pydefect 0.10.1 for the correction", "known_error": "Where two crystals' limits differed by 0.75 eV or more, the one with the lower value had reached the higher measured carrier density in 26 of 26 p-type pairs, mostly against three oxides, and 36 of 47 n-type ones, and in wide gaps the limits can be too hopeful by 0.7 eV or more."}, "notes": ["A limit is the Fermi level at which the first of these native defects costs nothing, and says nothing of whether a dopant dissolves or is shallow.", "The remaining notes are on the crystal's structure and ground state.", "The gap in r²SCAN is typically 20 to 30% too narrow, by our tests."], "caution": "Some of these results are doubtful; see the notes after them.", "structure": {"cell": {"a": 5.331, "b": 5.118, "c": 6.132, "beta": 119.68}, "sites": [["Zn", "2a", 0, 0, 0], ["C", "4e", 0.4554, 0.1182, 0.9101], ["O", "4e", 0.2015, 0.2029, 0.8223], ["O", "4e", 0.3574, 0.7099, 0.6351]], "relaxed_in": "r²SCAN", "starting_structure": "a calculated one from the Materials Project"}, "values": {"host_band_gap_eV": 5.18, "p_type_limit_above_valence_band_eV": 1.65, "n_type_limit_below_conduction_band_eV": 1.33, "growth_for_these_limits": "the only one that competing phases leave", "are_only_lower_bounds": true}, "ground_state": {"method": "r²SCAN", "program": "our DFT code", "energy_above_hull_meV_per_atom": 81, "magnetic_order": "none"}, "notes_on_the_results": {"notes": ["The limits are from vacancies of Zn, C and O; the vacancy of a whole C₂O₄ group; interstitial Zn, C and O; the antisites Zn on C, Zn on O, C on Zn, C on O, O on Zn and O on C. Net charges are in brackets, with any spin. The elements' usual charges are no guide here, so each is taken with its electrons paired at growing charges of both signs, up to one that is too great for it, and beyond 4 only as far as its ions' full charges lead. Unpaired electrons are tried where one of those states has a level for them. A listed state needn't be the defect's stable one anywhere in the gap, and at a high charge may include carriers that the host traps beside it. A defect that rebuilds its bonds in a way that wasn't calculated may cost less, which would make a limit too hopeful. No group was calculated as an interstitial. The supercell has 84 atoms, and its images lie 10.2 Å apart. There, at one mean-value k-point, away from Γ, VASP relaxed 196 defect structures with PBEsol, and then, with r²SCAN, each defect's best at each charge that it held. A relaxation stops, often at its first step in the second functional, once it is predicted to gain under 4 meV more in the first or 8 meV in the second, and that gain is counted. One that runs out of steps may have up to 50 meV left. The size correction (after Kumagai and Oba) uses a static permittivity of 7 to 24 by axis.", "Aligned by the mean electrostatic potential, HSE06's valence-band top lies 0.97 eV below r²SCAN's, and its conduction-band bottom 0.52 eV above r²SCAN's, whose gap is 3.69 eV with the supercell's settings. The chemical potentials are bounded by the crystal's competing phases, calculated in our DFT code with r²SCAN at 0 K, and by O₂ at 1000 K and 1 bar, with free energies from CODATA and the NIST-JANAF tables. Any lower form of its own formula is ignored. These energies put the crystal 81 meV per atom above its competing phases of other formulas, so it is taken as level with them, which narrows the chemical potentials' range or fixes them. No growth is in equilibrium with so unstable a crystal. Its own atoms' chemical potentials are on average 0.08 eV higher than those that are used, and one element's may be many times that, which could shift a limit either way.", "p-type limit: 1.65 eV, counted from the valence-band top into the gap. With the Fermi level there, interstitial Zn (2+) costs nothing. This is with chemical potentials, counted from the elements at 0 K, of −1.73 eV for Zn, 0.00 eV for C and −2.05 eV for O, in equilibrium with elemental C, solid CO₂ from the Materials Project and solid ZnCO₃ from the Materials Project.", "In that growth, with the Fermi level at the valence-band top, the formation energies, in the order in which the donors would pin it, are −3.30 eV for interstitial Zn (2+), −2.36 eV for the C₂O₄ vacancy (2+), −3.78 eV for Zn on O (4+), −1.45 eV for the O vacancy (2+), −1.91 eV for Zn on O (3+, spin 1/2), −1.22 eV for Zn on O (2+), −1.19 eV for the Zn vacancy (2+), −0.74 eV for Zn on C (2+), −0.66 eV for interstitial C (4+), −0.08 eV for C on O (3+, spin 1/2), 0.18 eV for interstitial C (2+), 0.44 eV for interstitial C (3+, spin 1/2), 0.67 eV for C on Zn (2+), 0.76 eV for C on O (2+), 0.43 eV for interstitial Zn (+, spin 1/2), 0.83 eV for the O vacancy (+, spin 1/2), 1.76 eV for interstitial C (+, spin 1/2), 1.91 eV for Zn on O (+, spin 1/2), 2.00 eV for the C vacancy (+, spin 1/2), 4.80 eV for O on C (2+), 3.22 eV for C on Zn (+, spin 1/2), 3.54 eV for C on O (+, spin 1/2), 3.91 eV for interstitial O (+, spin 1/2), 8.57 eV for O on Zn (2+), 5.16 eV for O on C (+, spin 1/2) and 7.27 eV for O on Zn (+, spin 1/2). Where a defect costs more at a greater charge, by these energies it never takes that charge with the Fermi level in the gap. For O on Zn (4+) there is only a rough estimate from PBEsol, by which it would pin the Fermi level later. Interstitial Zn (2+) has 6 O at 2.02 to 2.21 Å.", "n-type limit: 1.33 eV, counted from the conduction-band bottom into the gap. With the Fermi level there, the Zn vacancy (2−) costs nothing. This is in the same growth.", "In that growth, with the Fermi level at the conduction-band bottom, the formation energies, in the order in which the acceptors would pin it, are −2.67 eV for the Zn vacancy (2−), −3.37 eV for the C vacancy (4−, spin 1), −1.14 eV for the C vacancy (2−), −0.70 eV for interstitial O (2−), −1.24 eV for O on C (5−, spin 1/2), −0.43 eV for C on O (2−), −0.53 eV for O on Zn (3−, spin 1/2), −0.48 eV for interstitial O (3−, spin 1/2), 0.22 eV for O on C (6−), 0.19 eV for the O vacancy (3−, spin 1/2), 0.28 eV for Zn on C (3−, spin 1/2), 0.60 eV for interstitial O (4−), 0.69 eV for the O vacancy (4−), 0.77 eV for interstitial Zn (4−, spin 1), 0.51 eV for interstitial C (2−), 0.67 eV for the O vacancy (2−, spin 1), 1.58 eV for the C₂O₄ vacancy (4−), 0.89 eV for Zn on C (2−), 1.60 eV for interstitial Zn (3−, spin 3/2), 1.82 eV for the C₂O₄ vacancy (3−, spin 1/2), 1.22 eV for O on C (2−), 2.53 eV for Zn on O (4−, spin 1), 3.08 eV for interstitial C (4−), 0.91 eV for the C vacancy (−, spin 1/2), 0.94 eV for the Zn vacancy (−, spin 1/2), 3.00 eV for interstitial C (3−, spin 1/2), 3.37 eV for Zn on O (3−, spin 3/2), 2.53 eV for interstitial Zn (2−, spin 2), 2.62 eV for the C₂O₄ vacancy (2−), 2.67 eV for O on Zn (2−), 1.39 eV for the O vacancy (−, spin 1/2), 1.48 eV for interstitial O (−, spin 1/2), 3.12 eV for C on Zn (2−), 1.86 eV for C on O (−, spin 1/2), 3.89 eV for Zn on O (2−), 2.05 eV for interstitial C (−, spin 1/2), 2.80 eV for Zn on C (−, spin 1/2), 3.28 eV for interstitial Zn (−, spin 3/2), 3.65 eV for the C₂O₄ vacancy (−, spin 1/2), 3.79 eV for O on C (−, spin 1/2), 3.97 eV for C on Zn (−, spin 1/2), 4.44 eV for O on Zn (−, spin 1/2) and 4.57 eV for Zn on O (−, spin 1/2). Where a defect costs more at a greater charge, by these energies it never takes that charge with the Fermi level in the gap. For a lower form of O on Zn (2−) and O on C (4−) there is only a rough estimate from PBEsol, by which each would pin the Fermi level later. Around the Zn vacancy (2−), its 6 nearest O (at first 1.98 to 2.30 Å away) move about 0.05 Å outwards.", "HSE06 often falls short in a gap this wide. DD-RSH-CAM, a hybrid whose exact exchange follows the crystal's screening in r²SCAN, puts the band edges 7.8 eV apart, by our DFT code and without spin–orbit coupling. In oxides that is often 0.5 eV or more too wide. With its edges in place of HSE06's, the same defects would give a p-type limit of 3.44 eV and an n-type limit of 2.15 eV. That can't be trusted across so large a difference, but the limits from HSE06 are probably too hopeful.", "The Zn vacancy (4+), the Zn vacancy (3+), the C vacancy (2+), the O vacancy (4+), the O vacancy (3+), the C₂O₄ vacancy (4+), the C₂O₄ vacancy (3+), interstitial Zn (4+), interstitial Zn (3+), interstitial O (2+), interstitial O (4+), interstitial O (3+), Zn on C (4+), Zn on C (3+), C on Zn (4+), C on Zn (3+), C on O (4+), O on C (4+) and O on C (3+) are left out, since each doesn't hold that charge here, and takes electrons from the valence band or from distant atoms. The Zn vacancy (4−), the Zn vacancy (3−), the C vacancy (3−), Zn on C (4−), Zn on O (5−), C on Zn (4−), C on Zn (3−), C on O (4−), C on O (3−) and O on Zn (4−) are left out, since each doesn't hold that charge here, and gives electrons to the conduction band or to distant atoms. Whether a defect holds a charge was tested only in PBEsol or r²SCAN, so a state that is left out might be held with the Fermi level between r²SCAN's band edge and HSE06's. A hole or an electron in a wide orbital that is made of a band's own states is taken to move with that band's edge from r²SCAN to HSE06. The formation energies above include that change, which is 1.94 eV for O on Zn (2+), 1.04 eV for interstitial C (4−), 1.04 eV for interstitial C (3−, spin 1/2), 1.04 eV for interstitial O (4−) and 1.04 eV for O on C (6−)."]}, "run_times": {"this_property": ["Our DFT code, r²SCAN single point (14 atoms, 72 k-points): 7 s on 4 vCPUs (AMD EPYC).", "Our DFT code, HSE06 single point with band energies (14 atoms, 36 k-points, bands at 1 k-point): 26 s on 16 vCPUs (AMD EPYC).", "Our DFT code, r²SCAN single point with band energies (14 atoms, 144 k-points, bands at 4 k-points): 10 s on 4 vCPUs (AMD EPYC).", "Our DFT code, r²SCAN DFPT Γ-point phonons, permittivity and Born charges with their ground state (14 atoms, 72 k-points, further k-points of its own for the field's response): 23 s on 16 vCPUs (AMD EPYC).", "pydefect, finite-size charge corrections, 272 runs: 2 to 5 s each on 4 vCPUs, summing to 11 min.", "Our DFT code, r²SCAN DFPT permittivity and Born charges with their ground state (14 atoms, 72 k-points, further k-points of its own for the field's response): 8 s on 16 vCPUs (AMD EPYC).", "Our DFT code, RPA@r²SCAN dielectric matrix at one q-point with its ground state (14 atoms, 4 k-points, 1,305 empty bands, 150 eV screening cutoff): 30 s on 16 vCPUs (Intel Xeon).", "Our DFT code, DD-RSH-CAM single point (14 atoms, 36 k-points): 27 s on 16 vCPUs (AMD EPYC).", "Our DFT code, DD-RSH-CAM's screened stand-in single point with band energies (14 atoms, 36 k-points, bands at 1 k-point): 22 s on 16 vCPUs (AMD EPYC).", "Its runs, timed or not, include those on the perfect crystal, and any on an element, but not those behind its hull of competing phases."]}}